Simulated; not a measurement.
{"series": "A free film of a compound in the phase polar orthorhombic (Pca2₁) with (011) faces, 8 layers of cations thick, in a 1×2 cell, at its crystal's own lattice, with 1 × (OH⁻ added on the polarisation's positive face and H⁺ added on its negative one) in the cell", "what_changes": "the compound", "about": "These values are gathered from the members' own records, and the series may have further members that aren't given here. A pair of members is compared in the methods that have both. The methods disagree on it if two put it in opposite orders, each by more than any stated margin, and it's otherwise too close to tell if one is within that margin. Signs are counted likewise. A percentage is null where the mean size is within the margin. Agreement between methods doesn't show that they're right.", "quantities": [{"quantity": "the film's energy over the compound's usual crystal, against free H2O at 0 K, in meV per cation", "methods_and_checks": ["Single points, in VASP unless another code is named, on r²SCAN+rVV10 structures that the learned potential PET-MAD searched, at 0 K with static nuclei. One-shot HSE06 is HSE06's energy and levels on r²SCAN+rVV10's orbitals, without self-consistency. It hasn't been checked against measurements. A search with twice the effort, from another seed, found a lower form, by over 0.02 J/m², in 3 of 34 films with an ending or moved ions that keep their phase. The largest gain was 0.09 J/m², or 8% of their mean surface energy. The records give the forms so found, but a film with no such start may have missed as much."], "members": [{"member": "HfO2", "note": "Its faces have over 11 μC/cm² of uncancelled charge. The bare film that its change counts from is only metastable, 0.36 J/m² over one that has left the phase, in r²SCAN+rVV10.", "r²SCAN+rVV10": 560.7, "r²SCAN": 500.5, "PBEsol": 467.6, "LDA": 518.2, "one-shot HSE06": 466.1}, {"member": "ZrO2", "note": "Its faces have over 11 μC/cm² of uncancelled charge. The bare film that its change counts from is only metastable, 0.37 J/m² over one that has left the phase, in r²SCAN+rVV10.", "r²SCAN+rVV10": 503.6, "r²SCAN": 446.8, "PBEsol": 423.3, "LDA": 474.4, "one-shot HSE06": 425.2}, {"member": "Hf0.5Zr0.5O2", "note": "Its faces have over 11 μC/cm² of uncancelled charge. The bare film that its change counts from is only metastable, 0.35 J/m² over one that has left the phase, in r²SCAN+rVV10.", "r²SCAN+rVV10": 530.0, "r²SCAN": 475.6, "PBEsol": 447.9, "LDA": 493.1, "one-shot HSE06": 453.3}], "agreement": {"margin": 3.0, "all methods": {"on_each_member's_sign": {"agree": 3, "disagree": 0}, "on_each_pair's_order": {"agree": 3, "disagree": 0}}, "r²SCAN against r²SCAN+rVV10": {"on_each_member's_sign": {"agree": 3, "disagree": 0}, "on_each_pair's_order": {"agree": 3, "disagree": 0}, "mean_difference": -57.1, "mean_absolute_difference_as_percent_of_the_mean_size": 10.8, "mean_absolute_difference_in_changes_between_members_as_percent_of_their_mean_size": 10.2}, "PBEsol against r²SCAN+rVV10": {"on_each_member's_sign": {"agree": 3, "disagree": 0}, "on_each_pair's_order": {"agree": 3, "disagree": 0}, "mean_difference": -85.2, "mean_absolute_difference_as_percent_of_the_mean_size": 16.0, "mean_absolute_difference_in_changes_between_members_as_percent_of_their_mean_size": 22.4}, "LDA against r²SCAN+rVV10": {"on_each_member's_sign": {"agree": 3, "disagree": 0}, "on_each_pair's_order": {"agree": 3, "disagree": 0}, "mean_difference": -36.2, "mean_absolute_difference_as_percent_of_the_mean_size": 6.8, "mean_absolute_difference_in_changes_between_members_as_percent_of_their_mean_size": 23.3}, "one-shot HSE06 against r²SCAN+rVV10": {"on_each_member's_sign": {"agree": 3, "disagree": 0}, "on_each_pair's_order": {"agree": 3, "disagree": 0}, "mean_difference": -83.2, "mean_absolute_difference_as_percent_of_the_mean_size": 15.7, "mean_absolute_difference_in_changes_between_members_as_percent_of_their_mean_size": 31.3}}}, {"quantity": "the film's gap, in eV", "methods_and_checks": ["Single points, in VASP unless another code is named, on r²SCAN+rVV10 structures that the learned potential PET-MAD searched, at 0 K with static nuclei. One-shot HSE06 is HSE06's energy and levels on r²SCAN+rVV10's orbitals, without self-consistency. The crystals' ionisation energies in HSE06, one-shot or self-consistent, against 9 from photoemission on oxides and GaN: 7% off on average (our mark is 10%), and 3 are too large in size; the changes between them are 71% off (mark 50%), and 24 of 27 go the right way. This missed our marks. A search with twice the effort, from another seed, found a lower form, by over 0.02 J/m², in 3 of 34 films with an ending or moved ions that keep their phase. The largest gain was 0.09 J/m², or 8% of their mean surface energy. The records give the forms so found, but a film with no such start may have missed as much. With hydrogen on the faces, the levels depend on which of several nearly tied arrangements is lowest. In 33 of our first 94 watered films with several forms, those within 0.1 eV of each other differed by over 0.5 eV in the vacuum's step, and by up to 1.9 eV, or 30% of an ionisation energy. One-shot gaps are wider than self-consistent ones by 10% in TiO2, 32% in CeO2, and within 5% of them in our other compounds that had both."], "members": [{"member": "HfO2", "note": "Its faces have over 11 μC/cm² of uncancelled charge. The bare film that its change counts from is only metastable, 0.36 J/m² over one that has left the phase, in r²SCAN+rVV10.", "r²SCAN+rVV10": 3.96, "one-shot HSE06": 5.16}, {"member": "ZrO2", "note": "Its faces have over 11 μC/cm² of uncancelled charge. The bare film that its change counts from is only metastable, 0.37 J/m² over one that has left the phase, in r²SCAN+rVV10.", "r²SCAN+rVV10": 3.98, "one-shot HSE06": 5.2}, {"member": "Hf0.5Zr0.5O2", "note": "Its faces have over 11 μC/cm² of uncancelled charge. The bare film that its change counts from is only metastable, 0.35 J/m² over one that has left the phase, in r²SCAN+rVV10.", "r²SCAN+rVV10": 3.34, "one-shot HSE06": 4.54}], "agreement": {"margin": 0.05, "one-shot HSE06 against r²SCAN+rVV10": {"on_each_member's_sign": {"agree": 3, "disagree": 0}, "on_each_pair's_order": {"agree": 2, "disagree": 0, "too_close_to_tell": 1}, "mean_difference": 1.21, "mean_absolute_difference_as_percent_of_the_mean_size": 32.1, "mean_absolute_difference_in_changes_between_members_as_percent_of_their_mean_size": 3.1}}}, {"quantity": "the energy of the change from the bare film, against free H2O at 0 K, in eV for each pair of charges", "methods_and_checks": ["Single points, in VASP unless another code is named, on r²SCAN+rVV10 structures that the learned potential PET-MAD searched, at 0 K with static nuclei. One-shot HSE06 is HSE06's energy and levels on r²SCAN+rVV10's orbitals, without self-consistency. It hasn't been checked against measurements. A search with twice the effort, from another seed, found a lower form, by over 0.02 J/m², in 3 of 34 films with an ending or moved ions that keep their phase. The largest gain was 0.09 J/m², or 8% of their mean surface energy. The records give the forms so found, but a film with no such start may have missed as much."], "members": [{"member": "HfO2", "note": "Its faces have over 11 μC/cm² of uncancelled charge. The bare film that its change counts from is only metastable, 0.36 J/m² over one that has left the phase, in r²SCAN+rVV10.", "r²SCAN+rVV10": -3.48, "r²SCAN": -3.462, "PBEsol": -3.211, "LDA": -3.328, "one-shot HSE06": -3.432}, {"member": "ZrO2", "note": "Its faces have over 11 μC/cm² of uncancelled charge. The bare film that its change counts from is only metastable, 0.37 J/m² over one that has left the phase, in r²SCAN+rVV10.", "r²SCAN+rVV10": -3.295, "r²SCAN": -3.264, "PBEsol": -2.989, "LDA": -3.124, "one-shot HSE06": -3.193}, {"member": "Hf0.5Zr0.5O2", "note": "Its faces have over 11 μC/cm² of uncancelled charge. The bare film that its change counts from is only metastable, 0.35 J/m² over one that has left the phase, in r²SCAN+rVV10.", "r²SCAN+rVV10": -3.319, "r²SCAN": -3.16, "PBEsol": -2.896, "LDA": -3.18, "one-shot HSE06": -2.915}], "agreement": {"margin": 0.03, "all methods": {"on_each_member's_sign": {"agree": 3, "disagree": 0}, "on_each_pair's_order": {"agree": 2, "disagree": 1}}, "r²SCAN against r²SCAN+rVV10": {"on_each_member's_sign": {"agree": 3, "disagree": 0}, "on_each_pair's_order": {"agree": 2, "disagree": 0, "too_close_to_tell": 1}, "mean_difference": 0.0693, "mean_absolute_difference_as_percent_of_the_mean_size": 2.1, "mean_absolute_difference_in_changes_between_members_as_percent_of_their_mean_size": 76.2}, "PBEsol against r²SCAN+rVV10": {"on_each_member's_sign": {"agree": 3, "disagree": 0}, "on_each_pair's_order": {"agree": 2, "disagree": 0, "too_close_to_tell": 1}, "mean_difference": 0.333, "mean_absolute_difference_as_percent_of_the_mean_size": 9.9, "mean_absolute_difference_in_changes_between_members_as_percent_of_their_mean_size": 83.2}, "LDA against r²SCAN+rVV10": {"on_each_member's_sign": {"agree": 3, "disagree": 0}, "on_each_pair's_order": {"agree": 2, "disagree": 0, "too_close_to_tell": 1}, "mean_difference": 0.154, "mean_absolute_difference_as_percent_of_the_mean_size": 4.6, "mean_absolute_difference_in_changes_between_members_as_percent_of_their_mean_size": 17.3}, "one-shot HSE06 against r²SCAN+rVV10": {"on_each_member's_sign": {"agree": 3, "disagree": 0}, "on_each_pair's_order": {"agree": 2, "disagree": 0, "too_close_to_tell": 1}, "mean_difference": 0.185, "mean_absolute_difference_as_percent_of_the_mean_size": 5.5, "mean_absolute_difference_in_changes_between_members_as_percent_of_their_mean_size": 192.4}}}, {"quantity": "the vacuum's level beside the polarisation's negative face, over that beside its positive one, in eV", "methods_and_checks": ["Single points, in VASP unless another code is named, on r²SCAN+rVV10 structures that the learned potential PET-MAD searched, at 0 K with static nuclei. One-shot HSE06 is HSE06's energy and levels on r²SCAN+rVV10's orbitals, without self-consistency. It hasn't been checked against measurements. A search with twice the effort, from another seed, found a lower form, by over 0.02 J/m², in 3 of 34 films with an ending or moved ions that keep their phase. The largest gain was 0.09 J/m², or 8% of their mean surface energy. The records give the forms so found, but a film with no such start may have missed as much. With hydrogen on the faces, the levels depend on which of several nearly tied arrangements is lowest. In 33 of our first 94 watered films with several forms, those within 0.1 eV of each other differed by over 0.5 eV in the vacuum's step, and by up to 1.9 eV, or 30% of an ionisation energy."], "members": [{"member": "HfO2", "note": "Its faces have over 11 μC/cm² of uncancelled charge. The bare film that its change counts from is only metastable, 0.36 J/m² over one that has left the phase, in r²SCAN+rVV10.", "r²SCAN+rVV10": 0.39, "r²SCAN": 0.39, "PBEsol": 0.36, "LDA": 0.36}, {"member": "ZrO2", "note": "Its faces have over 11 μC/cm² of uncancelled charge. The bare film that its change counts from is only metastable, 0.37 J/m² over one that has left the phase, in r²SCAN+rVV10.", "r²SCAN+rVV10": 0.1, "r²SCAN": 0.1, "PBEsol": 0.09, "LDA": 0.09}, {"member": "Hf0.5Zr0.5O2", "note": "Its faces have over 11 μC/cm² of uncancelled charge. The bare film that its change counts from is only metastable, 0.35 J/m² over one that has left the phase, in r²SCAN+rVV10.", "r²SCAN+rVV10": 0.11, "r²SCAN": 0.11, "PBEsol": 0.11, "LDA": 0.13}], "agreement": {"margin": 0.05, "all methods": {"on_each_member's_sign": {"agree": 3, "disagree": 0}, "on_each_pair's_order": {"agree": 2, "disagree": 0, "too_close_to_tell": 1}}, "r²SCAN against r²SCAN+rVV10": {"on_each_member's_sign": {"agree": 3, "disagree": 0}, "on_each_pair's_order": {"agree": 2, "disagree": 0, "too_close_to_tell": 1}, "mean_difference": 0.0, "mean_absolute_difference_as_percent_of_the_mean_size": 0.0, "mean_absolute_difference_in_changes_between_members_as_percent_of_their_mean_size": 0.0}, "PBEsol against r²SCAN+rVV10": {"on_each_member's_sign": {"agree": 3, "disagree": 0}, "on_each_pair's_order": {"agree": 2, "disagree": 0, "too_close_to_tell": 1}, "mean_difference": -0.0133, "mean_absolute_difference_as_percent_of_the_mean_size": 6.7, "mean_absolute_difference_in_changes_between_members_as_percent_of_their_mean_size": 10.3}, "LDA against r²SCAN+rVV10": {"on_each_member's_sign": {"agree": 3, "disagree": 0}, "on_each_pair's_order": {"agree": 2, "disagree": 0, "too_close_to_tell": 1}, "mean_difference": -0.00667, "mean_absolute_difference_as_percent_of_the_mean_size": 10.0, "mean_absolute_difference_in_changes_between_members_as_percent_of_their_mean_size": 17.2}}}, {"quantity": "the polar shift in the film's middle, as a percentage of the crystal's", "methods_and_checks": ["Single points, in VASP unless another code is named, on r²SCAN+rVV10 structures that the learned potential PET-MAD searched, at 0 K with static nuclei. One-shot HSE06 is HSE06's energy and levels on r²SCAN+rVV10's orbitals, without self-consistency. It hasn't been checked against measurements. A search with twice the effort, from another seed, found a lower form, by over 0.02 J/m², in 3 of 34 films with an ending or moved ions that keep their phase. The largest gain was 0.09 J/m², or 8% of their mean surface energy. The records give the forms so found, but a film with no such start may have missed as much. With hydrogen on the faces, the levels depend on which of several nearly tied arrangements is lowest. In 33 of our first 94 watered films with several forms, those within 0.1 eV of each other differed by over 0.5 eV in the vacuum's step, and by up to 1.9 eV, or 30% of an ionisation energy."], "members": [{"member": "HfO2", "note": "Its faces have over 11 μC/cm² of uncancelled charge. The bare film that its change counts from is only metastable, 0.36 J/m² over one that has left the phase, in r²SCAN+rVV10.", "r²SCAN+rVV10": 66.0}, {"member": "ZrO2", "note": "Its faces have over 11 μC/cm² of uncancelled charge. The bare film that its change counts from is only metastable, 0.37 J/m² over one that has left the phase, in r²SCAN+rVV10.", "r²SCAN+rVV10": 56.0}, {"member": "Hf0.5Zr0.5O2", "note": "Its faces have over 11 μC/cm² of uncancelled charge. The bare film that its change counts from is only metastable, 0.35 J/m² over one that has left the phase, in r²SCAN+rVV10.", "r²SCAN+rVV10": 77.0}]}]}